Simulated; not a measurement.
{"formula": "SrLa2In2", "space_group": "P4/mbm", "property": "Bader charges", "method": {"name": "r²SCAN, with Bader's analysis of the density", "program": "our DFT code", "known_error": "In our tests on over 100 crystals, our DFT code's and VASP's mean charges of an element differed by 0.01 e in the median, and by about 0.3 e at most, in perchlorates, where our DFT code's match a calculation with all the electrons."}, "notes": ["A Bader charge is not an oxidation state: in a salt it's usually smaller, and in an alloy it also counts how the atoms share the space.", "Our own script averages the atoms' charges, and gives any maximum of the density on a bond between two like atoms of a non-metal or metalloid to those atoms.", "Electrons between the atoms, as in an electride, count as an atom's unless the density has a maximum there.", "The remaining notes are on the crystal's structure and ground state.", "r²SCAN can give a metal moments that are too large, or that the real one lacks, and can choose the wrong order."], "structure": {"cell": {"a": 8.901, "c": 4.458}, "sites": [["Sr", "2a", 0, 0, 0], ["La", "4h", 0.1726, 0.6726, 0.5], ["In", "4g", 0.3792, 0.8792, 0]], "relaxed_in": "r²SCAN", "starting_structure": "a calculated one from the Alexandria database"}, "values": {"mean_charges_e": {"Sr": 1.03, "La": 1.15, "In": -1.67}, "mean_basin_volumes_Å3": {"Sr": 27.0, "La": 30.9, "In": 43.8}}, "ground_state": {"method": "r²SCAN", "program": "our DFT code", "energy_above_hull_meV_per_atom": 58, "magnetic_order": "ferromagnetic", "kind_of_order_is_decided_in_this_method": false}, "run_times": {"this_property": ["Our DFT code, r²SCAN single point with Bader charges (10 atoms, 252 k-points, spin-polarised): 40 s on 16 vCPUs (AMD EPYC)."]}}